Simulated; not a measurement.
{"material": "amorphous Al₀.₅Ba₀.₅O₀.₇₆N₀.₃₃ on GaN", "family": "amorphous insulators on GaN and silicon carbide", "design": {"channel": "GaN", "host": "Ba", "guest": "Al", "share": 0.5, "nitrogen": 0.3}, "what": "one periodic stack of amorphous Al₀.₅Ba₀.₅O₀.₇₆N₀.₃₃ and GaN(0001), with two interfaces", "formula": "Al28Ba28Ga120H18N140O49", "method": "Quenched from the melt with the learned potential PET-MAD, and partly relaxed in r²SCAN with the channel's inner planes held. The barriers use this stack's line-up, HSE06 edges for the channel, and dielectric-dependent PBE0 edges for the vibrating glass. The channel is two mirrored halves, whose backs are capped with hydrogen and face each other across a gap.", "check_against_measurements": {"summary": "Barriers for holes were compared with 18 photoemission values from three groups, mostly of simple oxides on GaN. A change of insulator within one group's values was 0.63 eV off, against 1.03 eV for predicting no change, but among the metal oxides alone it was hardly better than predicting no change. Barriers for electrons failed the same check (1.6 eV off, no better than no change), and oxynitrides, the interface's own dipole and the other properties are unchecked.", "properties": {"barrier for holes": {"bar": "missed, with an error in a change of 0.63 eV, where 0.5 was allowed and predicting no change gives 1.03", "least_change_taken_as_resolved": "0.65 eV"}}, "failed": {"barrier for electrons": "an error in a change of 1.63 eV, against a bar of 0.50 and 1.60 for predicting no change"}}, "known_limit": "Against 12 measured cases on GaN and SiC, ten of this method's conduction edges were within about 0.8 eV, as often high as low. MgO's was about 3 eV too low, and that of an oxide of Al and Ti 1.5 eV too high. So a change in the barrier for electrons between insulators was no better than predicting none.", "caveats": ["By our own rule, a cell is partly crystallised if its cations' strongest Bragg peak is over half a perfect crystal's. Glassy ones have 0.15 to 0.4 of it, and some lie between.", "The hybrid's gaps of these glasses can miss those of real films by about 2 eV either way. Silica's is 9.9 eV against a measured 8.9 (Afanas'ev and Stesmans, 2000), and MgO's barriers on GaN are 2.3 eV for holes and 0.1 for electrons, against a measured 1.2 and 2.8 (Supardan and colleagues, 2019)."], "against_photoemission": "This very pair wasn't compared. In the check's Al₂O₃ on GaN, the insulator's conduction edge over the channel's valence edge is 0.13 eV above the median of 3 series of measurements (whose values span 0.8 eV), and the barrier for holes is within 0.1 eV of the median of 2 series of measurements (whose values span 0.8 eV). In the check's Al₀.₆₄Ti₀.₃₆O₁.₆₈ on GaN, the insulator's conduction edge over the channel's valence edge is 1.55 eV above one group's measured value, and the barrier for holes is 0.66 eV above one group's measured value. Nitrogen moves the valence edge, and this design may miss by another amount.", "quench_ps": 13.8, "partly_crystallised": false, "strongest_bragg_peak_of_the_cations": 0.144, "barriers_ev": {"electrons": 0.65, "holes": -0.421}, "r2scan_gap_at_one_k_point_ev": 0.865, "largest_force_left_ev_angstrom": 0.091, "structure_from_learned_potential": {"lattice_angstrom": [[9.567, 5.524, 0.0], [-9.567, 5.524, 0.0], [0.0, 0.0, 54.787]], "sites_fractional": [["Ga", 0.0091, 0.5017, 0.5151], ["Ga", 0.1606, 0.8309, 0.5111], ["Ga", 0.9957, 0.0001, 0.5153], ["Ga", 0.1721, 0.3337, 0.5137], ["Ga", 0.3317, 0.6745, 0.5129], ["Ga", 0.3358, 0.1695, 0.5119], ["Ga", 0.4993, 0.5017, 0.5049], ["Ga", 0.6679, 0.844, 0.5144], ["Ga", 0.5008, 0.0031, 0.5122], ["Ga", 0.674, 0.3384, 0.5134], ["Ga", 0.8407, 0.6708, 0.5039], ["Ga", 0.8344, 0.1674, 0.5131], ["N", 0.1643, 0.6659, 0.4998], ["N", 0.3313, 0.9993, 0.5008], ["N", 0.1677, 0.1671, 0.5014], ["N", 0.3343, 0.5062, 0.5001], ["N", 0.4994, 0.8359, 0.5004], ["N", 0.5055, 0.3372, 0.4998], ["N", 0.6698, 0.6715, 0.5014], ["N", 0.8327, 0.0029, 0.5003], ["N", 0.6681, 0.1685, 0.5004], ["N", 0.8417, 0.5028, 0.5006], ["N", 0.0015, 0.8407, 0.4986], ["N", 0.0043, 0.3344, 0.5016], ["Ga", 0.1657, 0.6658, 0.4648], ["Ga", 0.3336, 0.9996, 0.4649], ["Ga", 0.1659, 0.1664, 0.4656], ["Ga", 0.3302, 0.5006, 0.4641], ["Ga", 0.4998, 0.8338, 0.4651], ["Ga", 0.5007, 0.3313, 0.464], ["Ga", 0.6669, 0.6697, 0.4634], ["Ga", 0.8339, 0.001, 0.4653], ["Ga", 0.6672, 0.1657, 0.465], ["Ga", 0.8348, 0.4971, 0.4643], ["Ga", 0.0033, 0.8379, 0.4634], ["Ga", 0.0002, 0.3331, 0.4657], ["N", 0.0, 0.5, 0.453], ["N", 0.1667, 0.8333, 0.453], ["N", 0.0, 0.0, 0.453], ["N", 0.1667, 0.3333, 0.453], ["N", 0.3333, 0.6667, 0.453], ["N", 0.3333, 0.1667, 0.453], ["N", 0.5, 0.5, 0.453], ["N", 0.6667, 0.8333, 0.453], ["N", 0.5, 0.0, 0.453], ["N", 0.6667, 0.3333, 0.453], ["N", 0.8333, 0.6667, 0.453], ["N", 0.8333, 0.1667, 0.453], ["Ga", 0.0, 0.5, 0.4173], ["Ga", 0.1667, 0.8333, 0.4173], ["Ga", 0.0, 0.0, 0.4173], ["Ga", 0.1667, 0.3333, 0.4173], ["Ga", 0.3333, 0.6667, 0.4173], ["Ga", 0.3333, 0.1667, 0.4173], ["Ga", 0.5, 0.5, 0.4173], ["Ga", 0.6667, 0.8333, 0.4173], ["Ga", 0.5, 0.0, 0.4173], ["Ga", 0.6667, 0.3333, 0.4173], ["Ga", 0.8333, 0.6667, 0.4173], ["Ga", 0.8333, 0.1667, 0.4173], ["N", 0.1667, 0.6667, 0.4056], ["N", 0.3333, 1.0, 0.4056], ["N", 0.1667, 0.1667, 0.4056], ["N", 0.3333, 0.5, 0.4056], ["N", 0.5, 0.8333, 0.4056], ["N", 0.5, 0.3333, 0.4056], ["N", 0.6667, 0.6667, 0.4056], ["N", 0.8333, 1.0, 0.4056], ["N", 0.6667, 0.1667, 0.4056], ["N", 0.8333, 0.5, 0.4056], ["N", 0.0, 0.8333, 0.4056], ["N", 1.0, 0.3333, 0.4056], ["Ga", 0.1667, 0.6667, 0.3699], ["Ga", 0.3333, 1.0, 0.3699], ["Ga", 0.1667, 0.1667, 0.3699], ["Ga", 0.3333, 0.5, 0.3699], ["Ga", 0.5, 0.8333, 0.3699], ["Ga", 0.5, 0.3333, 0.3699], ["Ga", 0.6667, 0.6667, 0.3699], ["Ga", 0.8333, 1.0, 0.3699], ["Ga", 0.6667, 0.1667, 0.3699], ["Ga", 0.8333, 0.5, 0.3699], ["Ga", 0.0, 0.8333, 0.3699], ["Ga", 1.0, 0.3333, 0.3699], ["N", 0.0, 0.5, 0.3582], ["N", 0.1667, 0.8333, 0.3582], ["N", 0.0, 0.0, 0.3582], ["N", 0.1667, 0.3333, 0.3582], ["N", 0.3333, 0.6667, 0.3582], ["N", 0.3333, 0.1667, 0.3582], ["N", 0.5, 0.5, 0.3582], ["N", 0.6667, 0.8333, 0.3582], ["N", 0.5, 0.0, 0.3582], ["N", 0.6667, 0.3333, 0.3582], ["N", 0.8333, 0.6667, 0.3582], ["N", 0.8333, 0.1667, 0.3582], ["Ga", 0.0, 0.5, 0.3225], ["Ga", 0.1667, 0.8333, 0.3225], ["Ga", 0.0, 0.0, 0.3225], ["Ga", 0.1667, 0.3333, 0.3225], ["Ga", 0.3333, 0.6667, 0.3225], ["Ga", 0.3333, 0.1667, 0.3225], ["Ga", 0.5, 0.5, 0.3225], ["Ga", 0.6667, 0.8333, 0.3225], ["Ga", 0.5, 0.0, 0.3225], ["Ga", 0.6667, 0.3333, 0.3225], ["Ga", 0.8333, 0.6667, 0.3225], ["Ga", 0.8333, 0.1667, 0.3225], ["N", 0.1667, 0.6667, 0.3108], ["N", 0.3333, 1.0, 0.3108], ["N", 0.1667, 0.1667, 0.3108], ["N", 0.3333, 0.5, 0.3108], ["N", 0.5, 0.8333, 0.3108], ["N", 0.5, 0.3333, 0.3108], ["N", 0.6667, 0.6667, 0.3108], ["N", 0.8333, 1.0, 0.3108], ["N", 0.6667, 0.1667, 0.3108], ["N", 0.8333, 0.5, 0.3108], ["N", 0.0, 0.8333, 0.3108], ["N", 1.0, 0.3333, 0.3108], ["H", 0.3333, 1.0, 0.2922], ["H", 0.1667, 0.1667, 0.2922], ["H", 0.3333, 0.5, 0.2922], ["H", 0.5, 0.8333, 0.2922], ["H", 0.6667, 0.6667, 0.2922], ["H", 0.6667, 0.1667, 0.2922], ["H", 0.8333, 0.5, 0.2922], ["H", 0.0, 0.8333, 0.2922], ["H", 1.0, 0.3333, 0.2922], ["Ga", 0.9977, 0.4997, 0.007], ["Ga", 0.1847, 0.853, 0.9972], ["Ga", 0.0262, 0.9992, 0.0019], ["Ga", 0.1664, 0.3344, 0.9983], ["Ga", 0.3358, 0.6924, 0.0008], ["Ga", 0.3141, 0.151, 0.999], ["Ga", 0.4975, 0.5046, 0.9995], ["Ga", 0.6789, 0.8403, 0.999], ["Ga", 0.4846, 0.9817, 0.9986], ["Ga", 0.6648, 0.3343, 0.9941], ["Ga", 0.8376, 0.6688, 0.0027], ["Ga", 0.8306, 0.1649, 0.9973], ["N", 0.1601, 0.6682, 0.0128], ["N", 0.3412, 0.0072, 0.0136], ["N", 0.1703, 0.1786, 0.0138], ["N", 0.3306, 0.5109, 0.0096], ["N", 0.5156, 0.838, 0.0128], ["N", 0.4927, 0.33, 0.0081], ["N", 0.6678, 0.6675, 0.0119], ["N", 0.8485, 0.0047, 0.01], ["N", 0.6598, 0.1624, 0.0081], ["N", 0.8269, 0.4944, 0.0118], ["N", 0.0053, 0.8273, 0.0133], ["N", 0.9975, 0.3312, 0.011], ["Ga", 0.1673, 0.6689, 0.0482], ["Ga", 0.3343, 0.0008, 0.0479], ["Ga", 0.1679, 0.1685, 0.0482], ["Ga", 0.3326, 0.5014, 0.0463], ["Ga", 0.5029, 0.8349, 0.0477], ["Ga", 0.4985, 0.3316, 0.0455], ["Ga", 0.666, 0.6673, 0.0474], ["Ga", 0.8355, 0.0007, 0.0464], ["Ga", 0.6647, 0.1659, 0.0453], ["Ga", 0.8301, 0.4984, 0.0479], ["Ga", 0.0016, 0.8328, 0.0481], ["Ga", 0.9999, 0.3304, 0.0475], ["N", 0.0, 0.5, 0.0591], ["N", 0.1667, 0.8333, 0.0591], ["N", 0.0, 0.0, 0.0591], ["N", 0.1667, 0.3333, 0.0591], ["N", 0.3333, 0.6667, 0.0591], ["N", 0.3333, 0.1667, 0.0591], ["N", 0.5, 0.5, 0.0591], ["N", 0.6667, 0.8333, 0.0591], ["N", 0.5, 0.0, 0.0591], ["N", 0.6667, 0.3333, 0.0591], ["N", 0.8333, 0.6667, 0.0591], ["N", 0.8333, 0.1667, 0.0591], ["Ga", 0.0, 0.5, 0.0948], ["Ga", 0.1667, 0.8333, 0.0948], ["Ga", 0.0, 0.0, 0.0948], ["Ga", 0.1667, 0.3333, 0.0948], ["Ga", 0.3333, 0.6667, 0.0948], ["Ga", 0.3333, 0.1667, 0.0948], ["Ga", 0.5, 0.5, 0.0948], ["Ga", 0.6667, 0.8333, 0.0948], ["Ga", 0.5, 0.0, 0.0948], ["Ga", 0.6667, 0.3333, 0.0948], ["Ga", 0.8333, 0.6667, 0.0948], ["Ga", 0.8333, 0.1667, 0.0948], ["N", 0.1667, 0.6667, 0.1065], ["N", 0.3333, 1.0, 0.1065], ["N", 0.1667, 0.1667, 0.1065], ["N", 0.3333, 0.5, 0.1065], ["N", 0.5, 0.8333, 0.1065], ["N", 0.5, 0.3333, 0.1065], ["N", 0.6667, 0.6667, 0.1065], ["N", 0.8333, 1.0, 0.1065], ["N", 0.6667, 0.1667, 0.1065], ["N", 0.8333, 0.5, 0.1065], ["N", 0.0, 0.8333, 0.1065], ["N", 1.0, 0.3333, 0.1065], ["Ga", 0.1667, 0.6667, 0.1422], ["Ga", 0.3333, 1.0, 0.1422], ["Ga", 0.1667, 0.1667, 0.1422], ["Ga", 0.3333, 0.5, 0.1422], ["Ga", 0.5, 0.8333, 0.1422], ["Ga", 0.5, 0.3333, 0.1422], ["Ga", 0.6667, 0.6667, 0.1422], ["Ga", 0.8333, 1.0, 0.1422], ["Ga", 0.6667, 0.1667, 0.1422], ["Ga", 0.8333, 0.5, 0.1422], ["Ga", 0.0, 0.8333, 0.1422], ["Ga", 1.0, 0.3333, 0.1422], ["N", 0.0, 0.5, 0.1539], ["N", 0.1667, 0.8333, 0.1539], ["N", 0.0, 0.0, 0.1539], ["N", 0.1667, 0.3333, 0.1539], ["N", 0.3333, 0.6667, 0.1539], ["N", 0.3333, 0.1667, 0.1539], ["N", 0.5, 0.5, 0.1539], ["N", 0.6667, 0.8333, 0.1539], ["N", 0.5, 0.0, 0.1539], ["N", 0.6667, 0.3333, 0.1539], ["N", 0.8333, 0.6667, 0.1539], ["N", 0.8333, 0.1667, 0.1539], ["Ga", 0.0, 0.5, 0.1896], ["Ga", 0.1667, 0.8333, 0.1896], ["Ga", 0.0, 0.0, 0.1896], ["Ga", 0.1667, 0.3333, 0.1896], ["Ga", 0.3333, 0.6667, 0.1896], ["Ga", 0.3333, 0.1667, 0.1896], ["Ga", 0.5, 0.5, 0.1896], ["Ga", 0.6667, 0.8333, 0.1896], ["Ga", 0.5, 0.0, 0.1896], ["Ga", 0.6667, 0.3333, 0.1896], ["Ga", 0.8333, 0.6667, 0.1896], ["Ga", 0.8333, 0.1667, 0.1896], ["N", 0.1667, 0.6667, 0.2013], ["N", 0.3333, 1.0, 0.2013], ["N", 0.1667, 0.1667, 0.2013], ["N", 0.3333, 0.5, 0.2013], ["N", 0.5, 0.8333, 0.2013], ["N", 0.5, 0.3333, 0.2013], ["N", 0.6667, 0.6667, 0.2013], ["N", 0.8333, 1.0, 0.2013], ["N", 0.6667, 0.1667, 0.2013], ["N", 0.8333, 0.5, 0.2013], ["N", 0.0, 0.8333, 0.2013], ["N", 1.0, 0.3333, 0.2013], ["H", 0.3333, 1.0, 0.2199], ["H", 0.1667, 0.1667, 0.2199], ["H", 0.3333, 0.5, 0.2199], ["H", 0.5, 0.8333, 0.2199], ["H", 0.6667, 0.6667, 0.2199], ["H", 0.6667, 0.1667, 0.2199], ["H", 0.8333, 0.5, 0.2199], ["H", 0.0, 0.8333, 0.2199], ["H", 1.0, 0.3333, 0.2199], ["O", 0.2588, 0.5298, 0.591], ["O", 0.5857, 0.1601, 0.681], ["O", 0.6546, 0.9985, 0.7379], ["O", 0.6133, 0.5652, 0.598], ["N", 0.314, 0.1211, 0.7927], ["Al", 0.8467, 0.3342, 0.5599], ["O", 0.8418, 0.173, 0.5479], ["O", 0.495, 0.0055, 0.5474], ["O", 0.7301, 0.5552, 0.8624], ["O", 0.3294, 0.6077, 0.8575], ["O", 0.1404, 0.1107, 0.6119], ["Al", 0.9794, 0.1467, 0.7058], ["N", 0.1604, 0.7322, 0.5935], ["Ba", 0.7569, 0.142, 0.8084], ["Al", 0.3469, 0.7843, 0.6661], ["O", 0.3979, 0.9138, 0.7416], ["Ba", 0.6289, 0.0789, 0.6064], ["Al", 0.5015, 0.857, 0.7229], ["Al", 0.8064, 0.5498, 0.9476], ["O", 0.808, 0.8555, 0.7431], ["Al", 0.9631, 0.0564, 0.6158], ["Ba", 0.3035, 0.5565, 0.9464], ["O", 0.2683, 0.687, 0.9096], ["O", 0.6257, 0.2805, 0.818], ["N", 0.8224, 0.9817, 0.594], ["O", 0.9525, 0.1663, 0.7372], ["Ba", 0.5518, 0.2884, 0.7214], ["O", 0.4396, 0.7044, 0.7415], ["Al", 0.3822, 0.7735, 0.7671], ["Ba", 0.0267, 0.4387, 0.6165], ["O", 0.364, 0.4924, 0.9029], ["N", 0.1928, 0.3382, 0.7769], ["Ba", 0.2623, 0.339, 0.8241], ["Al", 0.6806, 0.6823, 0.957], ["O", 0.9088, 0.5449, 0.644], ["Ba", 0.222, 0.8869, 0.7066], ["Ba", 0.6111, 0.6542, 0.8872], ["O", 0.6718, 0.0062, 0.6481], ["O", 0.4856, 0.1847, 0.5876], ["Al", 0.3123, 0.2601, 0.7706], ["O", 0.3286, 0.9397, 0.6602], ["O", 0.3422, 0.7153, 0.6357], ["N", 0.6545, 0.8527, 0.5483], ["Al", 0.8109, 0.3691, 0.7603], ["Ba", 0.6278, 0.7701, 0.6214], ["O", 0.9507, 0.5701, 0.9318], ["O", 0.3263, 0.162, 0.6873], ["O", 0.4731, 0.8269, 0.5904], ["Ba", 0.2988, 0.8722, 0.8143], ["Ba", 0.9849, 0.0783, 0.9492], ["Al", 0.8062, 0.0054, 0.7496], ["Al", 0.1414, 0.6866, 0.5608], ["Al", 0.5518, 0.0361, 0.7608], ["Al", 0.488, 0.8385, 0.5581], ["O", 0.4891, 0.3869, 0.7808], ["Al", 0.8513, 0.5814, 0.7355], ["O", 0.5152, 0.5456, 0.9659], ["O", 0.8555, 0.4243, 0.7284], ["O", 0.8404, 0.1655, 0.9642], ["Al", 0.5232, 0.1816, 0.557], ["Ba", 0.6726, 0.4048, 0.6197], ["N", 0.2892, 0.1951, 0.7392], ["Al", 0.2091, 0.5045, 0.5592], ["N", 0.2161, 0.6489, 0.779], ["N", 0.9641, 0.9725, 0.5481], ["Al", 0.4294, 0.1249, 0.6657], ["N", 0.9466, 0.354, 0.7756], ["O", 0.835, 0.6836, 0.9688], ["N", 0.4951, 0.8583, 0.69], ["Al", 0.2669, 0.5653, 0.8886], ["Al", 0.8501, 0.0641, 0.6551], ["Al", 0.22, 0.1811, 0.7097], ["O", 0.7057, 0.6157, 0.9286], ["O", 0.9712, 0.1988, 0.6356], ["Al", 0.3083, 0.7093, 0.6033], ["O", 0.0487, 0.028, 0.7058], ["Ba", 0.2415, 0.2663, 0.6504], ["O", 0.451, 0.2398, 0.6425], ["Ba", 0.4687, 0.3286, 0.9363], ["N", 0.3139, 0.6893, 0.5474], ["Ba", 0.9645, 0.6107, 0.8851], ["O", 0.5977, 0.2761, 0.9039], ["N", 0.5147, 0.9164, 0.7865], ["O", 0.0949, 0.6684, 0.8424], ["O", 0.1675, 0.3149, 0.9649], ["O", 0.375, 0.1858, 0.5444], ["N", 0.3339, 0.8237, 0.9756], ["Ba", 0.1856, 0.9981, 0.5737], ["Ba", 0.5527, 0.3105, 0.8627], ["Ba", 0.7863, 0.7069, 0.5645], ["N", 0.6895, 0.3751, 0.9603], ["Ba", 0.7936, 0.2777, 0.929], ["O", 0.0869, 0.4712, 0.8779], ["Al", 0.1492, 0.5425, 0.8474], ["O", 0.2273, 0.3715, 0.5462], ["N", 0.6897, 0.3321, 0.5468], ["Al", 0.0079, 0.232, 0.7683], ["Ba", 0.1806, 0.4963, 0.7331], ["O", 0.8948, 0.9388, 0.6436], ["N", 0.6282, 0.2219, 0.7662], ["Ba", 0.0812, 0.8009, 0.6349], ["O", 0.8234, 0.5405, 0.7674], ["Al", 0.8292, 0.008, 0.5607], ["Al", 0.5146, 0.2442, 0.7914], ["Ba", 0.074, 0.9491, 0.7592], ["Ba", 0.8739, 0.5308, 0.815], ["N", 0.0895, 0.4176, 0.8228], ["Al", 0.6394, 0.0326, 0.6795], ["O", 0.8865, 0.06, 0.7789], ["O", 0.6947, 0.5614, 0.723], ["Ba", 0.3822, 0.3579, 0.5826], ["O", 0.7019, 0.8425, 0.9647], ["N", 0.1643, 0.0063, 0.9749], ["O", 0.1504, 0.292, 0.6986], ["O", 0.9907, 0.735, 0.7248], ["N", 0.8311, 0.0998, 0.6869], ["O", 0.1015, 0.7916, 0.543], ["Al", 0.122, 0.4691, 0.7906], ["Ba", 0.1925, 0.8157, 0.9382], ["Ba", 0.6089, 0.627, 0.763], ["Ba", 0.8106, 0.7958, 0.6994], ["Ba", 0.9411, 0.4467, 0.6819], ["O", 0.1891, 0.6673, 0.6819], ["O", 0.8228, 0.3219, 0.5915], ["N", 0.0286, 0.4914, 0.551]]}, "structure_after_r2scan": {"lattice_angstrom": [[9.567, 5.524, 0.0], [-9.567, 5.524, 0.0], [0.0, 0.0, 54.787]], "sites_fractional": [["Ga", 0.007, 0.4979, 0.515], ["Ga", 0.1591, 0.828, 0.5115], ["Ga", 0.9949, 0.9982, 0.5161], ["Ga", 0.1706, 0.3307, 0.5133], ["Ga", 0.3293, 0.671, 0.513], ["Ga", 0.3344, 0.1661, 0.5122], ["Ga", 0.4982, 0.4991, 0.5053], ["Ga", 0.6659, 0.841, 0.5147], ["Ga", 0.4994, 0.9996, 0.5125], ["Ga", 0.6722, 0.3344, 0.514], ["Ga", 0.8398, 0.6682, 0.5044], ["Ga", 0.833, 0.1639, 0.5136], ["N", 0.1624, 0.6634, 0.4998], ["N", 0.3303, 0.9963, 0.5009], ["N", 0.1672, 0.1647, 0.5014], ["N", 0.3334, 0.5039, 0.5001], ["N", 0.4975, 0.833, 0.5005], ["N", 0.5045, 0.3346, 0.5001], ["N", 0.6688, 0.6691, 0.5013], ["N", 0.8318, 0.0002, 0.5005], ["N", 0.6669, 0.1654, 0.5007], ["N", 0.8394, 0.4994, 0.5009], ["N", 0.0006, 0.8386, 0.499], ["N", 0.0023, 0.3309, 0.5016], ["Ga", 0.1656, 0.6657, 0.4649], ["Ga", 0.3334, 0.9991, 0.4652], ["Ga", 0.1658, 0.1659, 0.4657], ["Ga", 0.3302, 0.5005, 0.4643], ["Ga", 0.4995, 0.8336, 0.4652], ["Ga", 0.5006, 0.331, 0.4643], ["Ga", 0.6669, 0.6696, 0.4638], ["Ga", 0.8338, 0.0009, 0.4656], ["Ga", 0.6671, 0.1653, 0.4653], ["Ga", 0.8346, 0.4968, 0.4646], ["Ga", 0.0031, 0.8378, 0.4639], ["Ga", 0.9998, 0.3324, 0.4657], ["N", 0.0, 0.5, 0.453], ["N", 0.1667, 0.8333, 0.453], ["N", 0.0, 0.0, 0.453], ["N", 0.1667, 0.3333, 0.453], ["N", 0.3333, 0.6667, 0.453], ["N", 0.3333, 0.1667, 0.453], ["N", 0.5, 0.5, 0.453], ["N", 0.6667, 0.8333, 0.453], ["N", 0.5, 0.0, 0.453], ["N", 0.6667, 0.3333, 0.453], ["N", 0.8333, 0.6667, 0.453], ["N", 0.8333, 0.1667, 0.453], ["Ga", 0.0, 0.5, 0.4173], ["Ga", 0.1667, 0.8333, 0.4173], ["Ga", 0.0, 0.0, 0.4173], ["Ga", 0.1667, 0.3333, 0.4173], ["Ga", 0.3333, 0.6667, 0.4173], ["Ga", 0.3333, 0.1667, 0.4173], ["Ga", 0.5, 0.5, 0.4173], ["Ga", 0.6667, 0.8333, 0.4173], ["Ga", 0.5, 0.0, 0.4173], ["Ga", 0.6667, 0.3333, 0.4173], ["Ga", 0.8333, 0.6667, 0.4173], ["Ga", 0.8333, 0.1667, 0.4173], ["N", 0.1667, 0.6667, 0.4056], ["N", 0.3333, 1.0, 0.4056], ["N", 0.1667, 0.1667, 0.4056], ["N", 0.3333, 0.5, 0.4056], ["N", 0.5, 0.8333, 0.4056], ["N", 0.5, 0.3333, 0.4056], ["N", 0.6667, 0.6667, 0.4056], ["N", 0.8333, 1.0, 0.4056], ["N", 0.6667, 0.1667, 0.4056], ["N", 0.8333, 0.5, 0.4056], ["N", 0.0, 0.8333, 0.4056], ["N", 1.0, 0.3333, 0.4056], ["Ga", 0.1667, 0.6667, 0.3699], ["Ga", 0.3333, 1.0, 0.3699], ["Ga", 0.1667, 0.1667, 0.3699], ["Ga", 0.3333, 0.5, 0.3699], ["Ga", 0.5, 0.8333, 0.3699], ["Ga", 0.5, 0.3333, 0.3699], ["Ga", 0.6667, 0.6667, 0.3699], ["Ga", 0.8333, 1.0, 0.3699], ["Ga", 0.6667, 0.1667, 0.3699], ["Ga", 0.8333, 0.5, 0.3699], ["Ga", 0.0, 0.8333, 0.3699], ["Ga", 1.0, 0.3333, 0.3699], ["N", 0.0, 0.5, 0.3582], ["N", 0.1667, 0.8333, 0.3582], ["N", 0.0, 0.0, 0.3582], ["N", 0.1667, 0.3333, 0.3582], ["N", 0.3333, 0.6667, 0.3582], ["N", 0.3333, 0.1667, 0.3582], ["N", 0.5, 0.5, 0.3582], ["N", 0.6667, 0.8333, 0.3582], ["N", 0.5, 0.0, 0.3582], ["N", 0.6667, 0.3333, 0.3582], ["N", 0.8333, 0.6667, 0.3582], ["N", 0.8333, 0.1667, 0.3582], ["Ga", 0.0, 0.5, 0.3225], ["Ga", 0.1667, 0.8333, 0.3225], ["Ga", 0.0, 0.0, 0.3225], ["Ga", 0.1667, 0.3333, 0.3225], ["Ga", 0.3333, 0.6667, 0.3225], ["Ga", 0.3333, 0.1667, 0.3225], ["Ga", 0.5, 0.5, 0.3225], ["Ga", 0.6667, 0.8333, 0.3225], ["Ga", 0.5, 0.0, 0.3225], ["Ga", 0.6667, 0.3333, 0.3225], ["Ga", 0.8333, 0.6667, 0.3225], ["Ga", 0.8333, 0.1667, 0.3225], ["N", 0.1667, 0.6667, 0.3108], ["N", 0.3333, 1.0, 0.3108], ["N", 0.1667, 0.1667, 0.3108], ["N", 0.3333, 0.5, 0.3108], ["N", 0.5, 0.8333, 0.3108], ["N", 0.5, 0.3333, 0.3108], ["N", 0.6667, 0.6667, 0.3108], ["N", 0.8333, 1.0, 0.3108], ["N", 0.6667, 0.1667, 0.3108], ["N", 0.8333, 0.5, 0.3108], ["N", 0.0, 0.8333, 0.3108], ["N", 1.0, 0.3333, 0.3108], ["H", 0.3333, 1.0, 0.2922], ["H", 0.1667, 0.1667, 0.2922], ["H", 0.3333, 0.5, 0.2922], ["H", 0.5, 0.8333, 0.2922], ["H", 0.6667, 0.6667, 0.2922], ["H", 0.6667, 0.1667, 0.2922], ["H", 0.8333, 0.5, 0.2922], ["H", 0.0, 0.8333, 0.2922], ["H", 1.0, 0.3333, 0.2922], ["Ga", 0.9969, 0.4992, 0.0071], ["Ga", 0.1849, 0.854, 0.9963], ["Ga", 0.0253, 0.9994, 0.0015], ["Ga", 0.167, 0.3334, 0.9991], ["Ga", 0.3352, 0.6934, 0.001], ["Ga", 0.3129, 0.1506, 0.9995], ["Ga", 0.4973, 0.5055, 0.9999], ["Ga", 0.6776, 0.8394, 0.9989], ["Ga", 0.4842, 0.9821, 0.9986], ["Ga", 0.6638, 0.3341, 0.9946], ["Ga", 0.8363, 0.6683, 0.0026], ["Ga", 0.8312, 0.1646, 0.9974], ["N", 0.1593, 0.6683, 0.0127], ["N", 0.3398, 0.006, 0.0137], ["N", 0.1688, 0.1765, 0.0142], ["N", 0.3303, 0.5115, 0.0099], ["N", 0.5149, 0.8384, 0.0128], ["N", 0.4918, 0.3303, 0.0084], ["N", 0.6675, 0.6679, 0.0121], ["N", 0.8476, 0.0037, 0.0099], ["N", 0.6602, 0.1624, 0.0082], ["N", 0.8265, 0.4947, 0.0118], ["N", 0.005, 0.8274, 0.0129], ["N", 0.9975, 0.3312, 0.0111], ["Ga", 0.1671, 0.6691, 0.0481], ["Ga", 0.3341, 0.0005, 0.048], ["Ga", 0.1675, 0.168, 0.0485], ["Ga", 0.3326, 0.5016, 0.0464], ["Ga", 0.503, 0.8351, 0.0477], ["Ga", 0.4982, 0.3315, 0.0456], ["Ga", 0.666, 0.6675, 0.0474], ["Ga", 0.8356, 0.0005, 0.0462], ["Ga", 0.6644, 0.1656, 0.0453], ["Ga", 0.8299, 0.4986, 0.0479], ["Ga", 0.0017, 0.8328, 0.0477], ["Ga", 0.9998, 0.3304, 0.0475], ["N", 0.0, 0.5, 0.0591], ["N", 0.1667, 0.8333, 0.0591], ["N", 0.0, 0.0, 0.0591], ["N", 0.1667, 0.3333, 0.0591], ["N", 0.3333, 0.6667, 0.0591], ["N", 0.3333, 0.1667, 0.0591], ["N", 0.5, 0.5, 0.0591], ["N", 0.6667, 0.8333, 0.0591], ["N", 0.5, 0.0, 0.0591], ["N", 0.6667, 0.3333, 0.0591], ["N", 0.8333, 0.6667, 0.0591], ["N", 0.8333, 0.1667, 0.0591], ["Ga", 0.0, 0.5, 0.0948], ["Ga", 0.1667, 0.8333, 0.0948], ["Ga", 0.0, 0.0, 0.0948], ["Ga", 0.1667, 0.3333, 0.0948], ["Ga", 0.3333, 0.6667, 0.0948], ["Ga", 0.3333, 0.1667, 0.0948], ["Ga", 0.5, 0.5, 0.0948], ["Ga", 0.6667, 0.8333, 0.0948], ["Ga", 0.5, 0.0, 0.0948], ["Ga", 0.6667, 0.3333, 0.0948], ["Ga", 0.8333, 0.6667, 0.0948], ["Ga", 0.8333, 0.1667, 0.0948], ["N", 0.1667, 0.6667, 0.1065], ["N", 0.3333, 1.0, 0.1065], ["N", 0.1667, 0.1667, 0.1065], ["N", 0.3333, 0.5, 0.1065], ["N", 0.5, 0.8333, 0.1065], ["N", 0.5, 0.3333, 0.1065], ["N", 0.6667, 0.6667, 0.1065], ["N", 0.8333, 1.0, 0.1065], ["N", 0.6667, 0.1667, 0.1065], ["N", 0.8333, 0.5, 0.1065], ["N", 0.0, 0.8333, 0.1065], ["N", 1.0, 0.3333, 0.1065], ["Ga", 0.1667, 0.6667, 0.1422], ["Ga", 0.3333, 1.0, 0.1422], ["Ga", 0.1667, 0.1667, 0.1422], ["Ga", 0.3333, 0.5, 0.1422], ["Ga", 0.5, 0.8333, 0.1422], ["Ga", 0.5, 0.3333, 0.1422], ["Ga", 0.6667, 0.6667, 0.1422], ["Ga", 0.8333, 1.0, 0.1422], ["Ga", 0.6667, 0.1667, 0.1422], ["Ga", 0.8333, 0.5, 0.1422], ["Ga", 0.0, 0.8333, 0.1422], ["Ga", 1.0, 0.3333, 0.1422], ["N", 0.0, 0.5, 0.1539], ["N", 0.1667, 0.8333, 0.1539], ["N", 0.0, 0.0, 0.1539], ["N", 0.1667, 0.3333, 0.1539], ["N", 0.3333, 0.6667, 0.1539], ["N", 0.3333, 0.1667, 0.1539], ["N", 0.5, 0.5, 0.1539], ["N", 0.6667, 0.8333, 0.1539], ["N", 0.5, 0.0, 0.1539], ["N", 0.6667, 0.3333, 0.1539], ["N", 0.8333, 0.6667, 0.1539], ["N", 0.8333, 0.1667, 0.1539], ["Ga", 0.0, 0.5, 0.1896], ["Ga", 0.1667, 0.8333, 0.1896], ["Ga", 0.0, 0.0, 0.1896], ["Ga", 0.1667, 0.3333, 0.1896], ["Ga", 0.3333, 0.6667, 0.1896], ["Ga", 0.3333, 0.1667, 0.1896], ["Ga", 0.5, 0.5, 0.1896], ["Ga", 0.6667, 0.8333, 0.1896], ["Ga", 0.5, 0.0, 0.1896], ["Ga", 0.6667, 0.3333, 0.1896], ["Ga", 0.8333, 0.6667, 0.1896], ["Ga", 0.8333, 0.1667, 0.1896], ["N", 0.1667, 0.6667, 0.2013], ["N", 0.3333, 1.0, 0.2013], ["N", 0.1667, 0.1667, 0.2013], ["N", 0.3333, 0.5, 0.2013], ["N", 0.5, 0.8333, 0.2013], ["N", 0.5, 0.3333, 0.2013], ["N", 0.6667, 0.6667, 0.2013], ["N", 0.8333, 1.0, 0.2013], ["N", 0.6667, 0.1667, 0.2013], ["N", 0.8333, 0.5, 0.2013], ["N", 0.0, 0.8333, 0.2013], ["N", 1.0, 0.3333, 0.2013], ["H", 0.3333, 1.0, 0.2199], ["H", 0.1667, 0.1667, 0.2199], ["H", 0.3333, 0.5, 0.2199], ["H", 0.5, 0.8333, 0.2199], ["H", 0.6667, 0.6667, 0.2199], ["H", 0.6667, 0.1667, 0.2199], ["H", 0.8333, 0.5, 0.2199], ["H", 0.0, 0.8333, 0.2199], ["H", 1.0, 0.3333, 0.2199], ["O", 0.2502, 0.516, 0.5909], ["O", 0.5664, 0.1254, 0.6832], ["O", 0.618, 0.9683, 0.7389], ["O", 0.6125, 0.5565, 0.5971], ["N", 0.2693, 0.0732, 0.7885], ["Al", 0.8439, 0.3279, 0.5606], ["O", 0.8379, 0.1668, 0.5484], ["O", 0.4921, 0.9982, 0.5476], ["O", 0.6792, 0.4984, 0.8654], ["O", 0.3004, 0.5736, 0.8596], ["O", 0.1103, 0.0435, 0.6168], ["Al", 0.9534, 0.1059, 0.708], ["N", 0.1497, 0.7182, 0.5936], ["Ba", 0.6888, 0.075, 0.8096], ["Al", 0.329, 0.7598, 0.6655], ["O", 0.3601, 0.8724, 0.7414], ["Ba", 0.6281, 0.0655, 0.6072], ["Al", 0.4714, 0.8211, 0.7235], ["Al", 0.799, 0.5439, 0.9475], ["O", 0.7678, 0.8182, 0.7426], ["Al", 0.9394, 0.0134, 0.6181], ["Ba", 0.298, 0.5524, 0.9478], ["O", 0.2695, 0.6756, 0.9104], ["O", 0.5637, 0.216, 0.8204], ["N", 0.8098, 0.9586, 0.5943], ["O", 0.922, 0.1306, 0.7393], ["Ba", 0.5298, 0.2563, 0.7212], ["O", 0.4159, 0.6711, 0.7425], ["Al", 0.3444, 0.7322, 0.767], ["Ba", 0.022, 0.413, 0.6193], ["O", 0.3264, 0.4552, 0.9052], ["N", 0.1436, 0.2934, 0.7802], ["Ba", 0.2557, 0.349, 0.8256], ["Al", 0.6761, 0.6793, 0.9565], ["O", 0.8888, 0.5049, 0.6453], ["Ba", 0.1913, 0.8466, 0.7062], ["Ba", 0.5655, 0.6097, 0.8873], ["O", 0.6524, 0.982, 0.6492], ["O", 0.4811, 0.1737, 0.5881], ["Al", 0.2736, 0.2316, 0.7724], ["O", 0.3153, 0.9171, 0.66], ["O", 0.3289, 0.6927, 0.6352], ["N", 0.6516, 0.8469, 0.5485], ["Al", 0.77, 0.3275, 0.7622], ["Ba", 0.6043, 0.7446, 0.6223], ["O", 0.9464, 0.5704, 0.932], ["O", 0.3039, 0.1262, 0.6887], ["O", 0.4625, 0.8156, 0.5905], ["Ba", 0.2457, 0.8339, 0.8119], ["Ba", 0.9904, 0.0851, 0.9485], ["Al", 0.7665, 0.9677, 0.7499], ["Al", 0.1344, 0.6781, 0.5609], ["Al", 0.5069, 0.9988, 0.7611], ["Al", 0.4835, 0.8303, 0.5584], ["O", 0.4397, 0.3511, 0.7882], ["Al", 0.8235, 0.543, 0.7366], ["O", 0.5117, 0.5436, 0.9663], ["O", 0.8189, 0.3815, 0.7306], ["O", 0.8436, 0.167, 0.9643], ["Al", 0.5201, 0.1724, 0.5575], ["Ba", 0.6627, 0.3874, 0.62], ["N", 0.2862, 0.235, 0.7387], ["Al", 0.202, 0.4965, 0.5592], ["N", 0.18, 0.6031, 0.7785], ["N", 0.9678, 0.9756, 0.549], ["Al", 0.4162, 0.0985, 0.667], ["N", 0.8944, 0.3072, 0.7806], ["O", 0.8277, 0.6778, 0.9687], ["N", 0.4675, 0.8204, 0.6905], ["Al", 0.2386, 0.5374, 0.8907], ["Al", 0.8265, 0.0271, 0.657], ["Al", 0.2036, 0.1598, 0.7104], ["O", 0.698, 0.6092, 0.9283], ["O", 0.9528, 0.1594, 0.6375], ["Al", 0.2968, 0.6944, 0.603], ["O", 0.0359, 0.9984, 0.7113], ["Ba", 0.2222, 0.2273, 0.6507], ["O", 0.4458, 0.2241, 0.6452], ["Ba", 0.4396, 0.305, 0.9406], ["N", 0.309, 0.6821, 0.5475], ["Ba", 0.924, 0.5864, 0.8857], ["O", 0.5339, 0.2142, 0.9081], ["N", 0.4683, 0.8783, 0.7868], ["O", 0.064, 0.6473, 0.8455], ["O", 0.1725, 0.311, 0.9659], ["O", 0.3741, 0.1792, 0.5447], ["N", 0.3331, 0.824, 0.9754], ["Ba", 0.1868, 0.9897, 0.5758], ["Ba", 0.5071, 0.2511, 0.8652], ["Ba", 0.7955, 0.7111, 0.5658], ["N", 0.6825, 0.37, 0.9607], ["Ba", 0.7563, 0.25, 0.9301], ["O", 0.0591, 0.4534, 0.8808], ["Al", 0.1207, 0.5231, 0.85], ["O", 0.2252, 0.3679, 0.5457], ["N", 0.6862, 0.3255, 0.5476], ["Al", 0.9584, 0.1893, 0.7717], ["Ba", 0.1866, 0.4311, 0.7356], ["O", 0.8577, 0.8935, 0.6451], ["N", 0.5832, 0.1852, 0.7674], ["Ba", 0.0687, 0.7718, 0.6365], ["O", 0.7867, 0.5026, 0.7687], ["Al", 0.8274, 0.0019, 0.5613], ["Al", 0.4668, 0.2005, 0.7926], ["Ba", 0.0333, 0.9155, 0.7582], ["Ba", 0.8416, 0.4715, 0.8162], ["N", 0.0619, 0.4038, 0.8248], ["Al", 0.6154, 0.9948, 0.6811], ["O", 0.8355, 0.0139, 0.78], ["O", 0.67, 0.5254, 0.7229], ["Ba", 0.3921, 0.3624, 0.5797], ["O", 0.697, 0.8393, 0.9646], ["N", 0.167, 0.0117, 0.9747], ["O", 0.1164, 0.2494, 0.6971], ["O", 0.9605, 0.6971, 0.7256], ["N", 0.8015, 0.0427, 0.6895], ["O", 0.0982, 0.7865, 0.5433], ["Al", 0.0812, 0.4287, 0.7918], ["Ba", 0.1992, 0.8165, 0.9361], ["Ba", 0.5771, 0.5773, 0.7621], ["Ba", 0.7846, 0.7584, 0.6995], ["Ba", 0.9267, 0.4219, 0.6847], ["O", 0.1613, 0.6463, 0.6785], ["O", 0.8234, 0.3118, 0.5922], ["N", 0.0237, 0.4845, 0.5507]]}, "definitions": "The barrier for holes is the channel's valence edge less the insulator's, and that for electrons is the insulator's conduction edge less the channel's. By our own rule, the glass's valence edge passes over one filled level for every 20 anions, which in oxides usually puts it 0.2 to 0.7 eV under the highest, and with nitrogen can put it further. Its conduction edge passes over up to as many empty levels that are spread over fewer than ten atoms.", "run_times": ["r²SCAN and HSE06 on the channel's crystal (4 atoms): 11 s on 16 vCPUs (Intel Xeon).", "melt, quench and vibrations of the glass with PET-MAD, 6 runs (108 atoms): 1,152 to 2,392 s each on 4 vCPUs (AMD EPYC, Intel Xeon).", "r²SCAN relaxation of the glass in the DFT code, 6 runs (108 atoms): 239 to 1,113 s each on 16 vCPUs (AMD EPYC, Intel Xeon).", "levels of the glass in the DFT code, once with HSE06 and twice with dielectric-dependent PBE0, 6 runs (108 atoms): 240 to 511 s each on 16 vCPUs (AMD EPYC, Intel Xeon).", "melt and quench of the insulator on the channel with PET-MAD, 10 runs (293 atoms): 1,005 to 2,079 s each on 16 vCPUs (AMD EPYC, Intel Xeon).", "r²SCAN relaxation of the stack in the DFT code, 10 runs (383 atoms): 418 to 1,424 s each on 16 vCPUs (AMD EPYC, Intel Xeon)."]}